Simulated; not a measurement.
{"formula": "RbInW2O8", "space_group": "P-3m1", "property": "orbital make-up of the electronic states", "method": {"name": "r²SCAN, with Löwdin's projections of the states", "program": "our DFT code", "known_error": "In our tests on 61 crystals, our DFT code and VASP agreed within 0.05 eV on a centre and 1 point on a share nine times in ten, but another choice of orbitals often changes a share by 10 to 60% of itself, and typically moves a centre by 0.1 eV, or by 0.3 for an early metal's d and 0.7 for a metal's p."}, "notes": ["Our DFT code projects the states on free atoms' orbitals, made orthogonal by Löwdin's method, and our own script averages over energy, so counts and shares are approximate.", "A shell's centre is the mean energy of the middle 80% of its filled states, over all its element's atoms, and its marks are the means around their 10% and 90% points. Its count includes its share of the bonds, so a formally empty shell has one too.", "What a shell has below the lowest energy that is counted, as in the 2s bands of N, O and F, is left out, so its count can be short.", "Energies are from the valence-band top, and states are counted down to −12 eV, or −17 for Rb 4p and In 5s. A shell may have gaps between its marks, so its centre is a mean and needn't be a level. Weight in a distant band can pull a mark far out, and the centre too.", "The shares of the highest filled and the lowest empty state are means over any states that are degenerate with them. Those within 0.3 eV can differ, since a flatter band nearby can outweigh that state.", "The rest of the states lies in shells that aren't named, such as most elements' outer s, or in no orbital, as between the atoms. Most metals' empty p shells aren't projected on, so their neighbours' counts and shares take in part of that weight.", "These states are calculated without spin–orbit coupling, which would split In 5p, Rb 4p and W 5d.", "The remaining notes are on the crystal's structure and ground state.", "A real form can lie above another if it is made at high pressure or temperature. DFT can also misrank two forms, as r²SCAN puts rutile above anatase, and hcp Co above bcc.", "In a wide-gap oxide of Ti, V, Nb, Ta, Mo or W, the gap in r²SCAN is typically 0 to 15% below the measured edge of absorption, by our tests."], "caution": "The crystal's structure or ground state is in some doubt; see the notes after the results.", "structure": {"cell": {"a": 5.875, "c": 7.584}, "sites": [["Rb", "1a", 0, 0, 0], ["In", "1b", 0, 0, 0.5], ["W", "2d", "1/3", "2/3", 0.2564], ["O", "2d", "1/3", "2/3", 0.0274], ["O", "6i", 0.1664, 0.8336, 0.3298]], "relaxed_in": "r²SCAN", "starting_structure": "a calculated one from the Materials Project"}, "values": {"filled_shells": {"Rb 4p": {"electrons_per_atom": 6.0, "centre_eV": -7.88, "lower_mark_eV": -7.9, "upper_mark_eV": -7.9}, "In 5s": {"electrons_per_atom": 0.4, "centre_eV": -5.56, "lower_mark_eV": -5.6, "upper_mark_eV": -4.3}, "In 5p": {"electrons_per_atom": 0.7, "centre_eV": -3.8, "lower_mark_eV": -4.3, "upper_mark_eV": -1.2}, "W 5d": {"electrons_per_atom": 3.2, "centre_eV": -3.19, "lower_mark_eV": -4.4, "upper_mark_eV": -2.5}, "O 2p": {"electrons_per_atom": 4.8, "centre_eV": -1.7, "lower_mark_eV": -4.0, "upper_mark_eV": -0.3}}, "shares_within_0.3_eV_of_the_valence_band_top_percent": {"O 2p": 98, "the rest": 1}, "shares_within_0.3_eV_of_the_conduction_band_bottom_percent": {"W 5d": 42, "O 2p": 19, "In 5s": 18, "In 5p": 1, "the rest": 19}, "shares_of_the_highest_filled_state_percent": {"O 2p": 99, "the rest": 1}, "shares_of_the_lowest_empty_state_percent": {"W 5d": 46, "O 2p": 21, "In 5s": 17, "In 5p": 1, "the rest": 15}}, "ground_state": {"method": "r²SCAN", "program": "our DFT code", "energy_above_hull_meV_per_atom": 18, "magnetic_order": "none"}, "notes_on_the_results": {"notes": ["The highest energy at which Rb 4p holds most of the states is −7.86 eV, and the next band begins 2.15 eV above that.", "The remaining notes are on the crystal's structure and ground state.", "Another structure of this formula, one built by analogy with a form of RbGdW₂O₈, in space group C2/c, lies 17 meV per atom below the crystal."]}, "run_times": {"this_property": ["Our DFT code, r²SCAN single point with density of states (12 atoms, 100 k-points, 968-point k-mesh for the density of states): 13 s on 16 vCPUs (AMD EPYC)."]}}